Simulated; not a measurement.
{"formula": "Sr2CaMoO6", "space_group": "Pmmn", "property": "orbital make-up of the electronic states", "method": {"name": "r²SCAN, with Löwdin's projections of the states", "program": "our DFT code", "known_error": "In our tests on 61 crystals, our DFT code and VASP agreed within 0.05 eV on a centre and 1 point on a share nine times in ten, but another choice of orbitals often changes a share by 10 to 60% of itself, and typically moves a centre by 0.1 eV, or by 0.3 for an early metal's d and 0.7 for a metal's p."}, "notes": ["Our DFT code projects the states on free atoms' orbitals, made orthogonal by Löwdin's method, and our own script averages over energy, so counts and shares are approximate.", "A shell's centre is the mean energy of the middle 80% of its filled states, over all its element's atoms, and its marks are the means around their 10% and 90% points. Its count includes its share of the bonds, so a formally empty shell has one too.", "What a shell has below the lowest energy that is counted, as in the 2s bands of N, O and F, is left out, so its count can be short.", "Energies are from the valence-band top, and states are counted down to −12 eV. A shell may have gaps between its marks, so its centre is a mean and needn't be a level. Weight in a distant band can pull a mark far out, and the centre too.", "The shares of the highest filled and the lowest empty state are means over any states that are degenerate with them. Those within 0.3 eV can differ, since a flatter band nearby can outweigh that state.", "The rest of the states lies in shells that aren't named, such as most elements' outer s, or in no orbital, as between the atoms. Most metals' empty p shells aren't projected on, so their neighbours' counts and shares take in part of that weight.", "The empty d shells of Sr and Ca are projected on for the shares, and not for the counts.", "The d shells of Sr and Ca are wide enough to take in part of the neighbours' states, so their weight in the filled states can be too high.", "The remaining notes are on the crystal's structure and ground state.", "A real form can lie above another if it is made at high pressure or temperature. DFT can also misrank two forms, as r²SCAN puts rutile above anatase, and hcp Co above bcc.", "The gap in r²SCAN is typically 20 to 30% too narrow, by our tests."], "structure": {"origin_choice": 2, "cell": {"a": 5.759, "b": 8.22, "c": 6.008}, "sites": [["Sr", "4e", 0.25, 0.0132, 0.2032], ["Ca", "2a", 0.25, 0.25, 0.7278], ["Mo", "2b", 0.25, 0.75, 0.7586], ["O", "4e", 0.25, 0.5188, 0.7787], ["O", "4f", 0.5058, 0.25, 0.4444], ["O", "4f", 0.5202, 0.25, 0.9977]], "relaxed_in": "r²SCAN", "starting_structure": "a calculated one from the Materials Project"}, "values": {"filled_shells": {"Mo 4d": {"electrons_per_atom": 3.3, "centre_eV": -4.34, "lower_mark_eV": -4.7, "upper_mark_eV": -4.0}, "O 2p": {"electrons_per_atom": 5.1, "centre_eV": -2.06, "lower_mark_eV": -4.4, "upper_mark_eV": -0.5}}, "shares_within_0.3_eV_of_the_valence_band_top_percent": {"O 2p": 96, "Sr 4d": 2, "the rest": 1}, "shares_within_0.3_eV_of_the_conduction_band_bottom_percent": {"Mo 4d": 60, "O 2p": 21, "Ca 3d": 7, "Sr 4d": 7, "the rest": 5}, "shares_of_the_highest_filled_state_percent": {"O 2p": 98, "Sr 4d": 1, "the rest": 1}, "shares_of_the_lowest_empty_state_percent": {"Mo 4d": 63, "O 2p": 15, "Sr 4d": 9, "Ca 3d": 8, "the rest": 4}}, "ground_state": {"method": "r²SCAN", "program": "our DFT code", "energy_above_hull_meV_per_atom": 63, "magnetic_order": "none"}, "notes_on_the_results": {"notes": ["The remaining notes are on the crystal's structure and ground state.", "The crystal's relaxation began in space group Pmm2 with 20 atoms in the primitive cell, and ended within 0.03 Å of the higher symmetry of space group Pmmn.", "The crystal lies 63 meV per atom above another structure of this formula, a measured one (COD 1536764) in space group P2_1/c."]}, "run_times": {"this_property": ["Our DFT code, r²SCAN single point with density of states, 2 runs (20 atoms, 60 k-points, 630-point k-mesh for the density of states): 24 to 28 s each on 16 vCPUs (AMD EPYC).", "Of these, the runs added for the analysis of the shells (methods run: r²SCAN) used 7.5 vCPU-minutes.", "Of these, the runs added for the analysis of the band edges (methods run: r²SCAN) used 6.4 vCPU-minutes.", "A calculation may also rest on runs that weren't added for it."]}}